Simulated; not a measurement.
{"formula": "Nd2As4O9", "space_group": "P-1", "property": "effective masses", "method": {"name": "r²SCAN without spin–orbit coupling or phonons, as the bare bands' conductivity masses, averaged over each edge's carriers at 300 K", "program": "Our DFT code and BoltzTraP2 26.3.1", "known_error": "We have no test with 4f electrons in the core, and in our tests against HSE06 with spin–orbit coupling, r²SCAN's mean masses were 8% off for the electrons of 12 semiconductors and 13% off for the holes of nine, which were mostly too light."}, "notes": ["A carrier's mass is the harmonic mean over directions.", "The distance to the next band is the least at one k-point, among the states within 0.1 eV of the edge.", "Real 4f levels, which are left out, can lie within the gap, and then take the place of a band edge.", "Coordinates of k are in the reciprocal axes of the conventional cell.", "The remaining notes are on the crystal's structure and ground state.", "Nd is calculated as trivalent, with its 4f electrons held in the core, so their moment and levels are left out. Its PAW file is pslibrary's, regenerated with an added f projector that was set by agreement with VASP.", "The gap in r²SCAN is usually too narrow, but the 4f levels that are left out, above all Pr's and Tb's, can really lie inside a wide gap, and make the real one narrower still."], "values": {"electron_mass_mₑ": 2.1, "electron_masses_by_direction_mₑ": {"at 27° from [11−1]": 1.4, "at 14° from [111]": 1.9, "at 18° from [1−10]": 4.6}, "electron_density_of_states_mass_mₑ": 2.4, "effective_density_of_conduction_states_at_300_K_per_cm3": 9.2e+19, "conduction_bottom_at": "Γ", "distance_to_the_next_conduction_band_eV": 0.19, "hole_mass_mₑ": 2.2, "hole_masses_by_direction_mₑ": {"at 7° from the normal to the ab plane": 1.0, "at 5° from the normal to the ac plane": 5.0, "at 4° from a": 5.4}, "hole_density_of_states_mass_mₑ": 4.2, "effective_density_of_valence_states_at_300_K_per_cm3": 2.1e+20, "valence_top_at": "near k = (0.28, 0.04, 0.14)", "distance_to_the_next_valence_band_eV": 0.09}, "structure": {"cell": {"a": 6.911, "b": 7.686, "c": 9.709, "alpha": 96.06, "beta": 104.14, "gamma": 104.46}, "sites": [["Nd", "2i", 0.2198, 0.0321, 0.4054], ["Nd", "2i", 0.2485, 0.5574, 0.3809], ["As", "2i", 0.1774, 0.2767, 0.0644], ["As", "2i", 0.2515, 0.4208, 0.7123], ["As", "2i", 0.3077, 0.8482, 0.7049], ["As", "2i", 0.3179, 0.7394, 0.0827], ["O", "2i", 0.0034, 0.2761, 0.6709], ["O", "2i", 0.1013, 0.8157, 0.9932], ["O", "2i", 0.1281, 0.9554, 0.6274], ["O", "2i", 0.1388, 0.6032, 0.6423], ["O", "2i", 0.1794, 0.516, 0.1152], ["O", "2i", 0.2219, 0.2512, 0.2438], ["O", "2i", 0.3436, 0.3691, 0.5616], ["O", "2i", 0.3621, 0.8358, 0.2602], ["O", "2i", 0.409, 0.8336, 0.5532]], "relaxed_in": "r²SCAN", "starting_structure": "a calculated one from the Materials Project"}, "ground_state": {"method": "r²SCAN", "program": "our DFT code", "energy_above_hull_meV_per_atom": 1, "magnetic_order_without_4f_moments": "none"}, "run_times": {"this_property": ["Our DFT code, r²SCAN single point with band energies, 6 runs (30 atoms, 24 k-points): from 10 s (bands at 1 k-point) to 58 s (bands at 320 k-points) on 16 vCPUs (AMD EPYC), summing to 3.9 min.", "BoltzTraP2, band interpolation and Boltzmann transport (30 atoms, 7 bands, 575 irreducible k-points): 6 s on 4 vCPUs (Intel Xeon).", "Together these used 63 vCPU-minutes."]}}